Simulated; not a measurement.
{"property": "hyperfine couplings of a paramagnetic defect, as ESR and ENDOR would see them", "host": "4H-SiC", "formula": "SiC", "defect": "C on a site of Si next to Mg on a site of Si", "symbol": "C_Si–Mg_Si", "charge": 1, "spin_S": "3/2", "lies_on": "the hexagonal site of Si and the quasi-cubic site of Si", "method": "Every coupling is calculated by DFT, and not measured, in the plane-wave PAW program VASP 6.6.1 (a patched build), with the tensors as in Szász, Hornos, Marsman and Gali (Phys. Rev. B 88, 075202). Each is under its method's name: the screened hybrid HSE06; DD-PBE0, an unscreened hybrid with a share of 1/ε∞ = 0.151 of exact exchange (with ε∞ from r²SCAN in our DFT code); the meta-GGA r²SCAN; or the GGA PBEsol. With less exact exchange a trapped carrier tends to spread further. The cell has 160 sites, on r²SCAN's lattice from our DFT code, with the Γ point alone, a cutoff of 405 eV and the PAW files C, Mg_pv and Si_GW. The starting structure and the spin came from an earlier search over sites, shapes and spins, in r²SCAN and HSE06 in our DFT code. HSE06 relaxed it at that spin, aiming at forces under 0.05 eV/Å. Each method was then made self-consistent at that one structure and spin, from HSE06's orbitals. To show the one k-point's error, which is probably smaller in the hybrids, PBEsol was also run on a 2×2×2 Monkhorst–Pack mesh. The contact term includes VASP's perturbative term for the core's polarisation at C, which VASP finds with a GGA's potential in every method. It leaves out the frozen core's polarisation at Mg and Si. The calculation is scalar-relativistic, with no spin–orbit coupling, and so has no g shift and no orbital term. It has no vibrations either. Nuclear spins, moments and abundances are from EasySpin's table, after Stone (IAEA INDC(NDS)-0658 and 0650).", "lab_check": "For nuclei other than transition-metal guests' own, the method passed its check against 73 measured couplings of 45 centres: HSE06's median error in a coupling's size was 7%, with 65 within 30%. DD-PBE0's was 7%, r²SCAN's 10% and PBEsol's 19%. HSE06's median error in 16 measured quadrupole couplings' sizes was 8%, and 58 of 71 centres had the point group of their source's model. Signs weren't checked, and many of the measured values were read from abstracts or from others' tables. Another 8 measured centres have no finished calculation.", "known_error": "In tests in HSE06 on a few centres, the largest coupling of the atom with the most spin changed by up to 7% in a cell twice as large (5 centres, in SiC, AlN, Si₃N₄ and HfO₂), by up to 3% with a higher cutoff and finer grids (9 centres), and by under 1% when relaxed further (10). In the first two of those tests, weaker couplings changed by up to 11% and 6%. All of those were at the Γ point. For five more centres in smaller cells of InGaZnO₄, In₂O₃ and ZnO, three of them at a mean-value point, the higher cutoff and finer grids changed none by over 4%. In narrower gaps the spin reaches further, and the errors are larger: for Se⁺ in Si, in PBEsol, 512 sites on a mesh changed the nearest Si's coupling by about 20%, and a weaker one by over a factor of two. Each PAW file was tested on a few small radicals or free ions, against all-electron X2C in PySCF in the same functional, with the coupling's operator by our own code. Each isotope below has VASP's error in a for the worst test with s-like spin, and for the worst with pure p or d spin, whose a comes from polarisation alone, where there was such a test. Those errors are percentages of the all-electron HSE06 value, and a positive one lies on the side away from zero. With p or d spin, much of r²SCAN's and PBEsol's difference from HSE06 in a is this error in the core's treatment, so b and the atoms' spins compare the functionals more fairly. The field gradients weren't tested in that way. Quadrupole couplings of B, Zn, Ga, Ge and In may be somewhat off. Searching 61 defects again, with three times the random moves, found a lower state at 7 of their 183 stable charges (4%).", "definitions": "Couplings are for H = S·A·I, with the state's whole spin S, and include the sign of the isotope's magnetic moment. The isotropic part a is the contact term. The axial part b is half of the dipolar principal value of largest size, so an axial tensor has a + 2b along its axis and a − b across it. At g = 2, 28.0 MHz splits a line by 1 mT. Vzz is the electric field gradient's principal value of largest size, and η is |Vxx − Vyy|/|Vzz|. In the methods other than HSE06, b and Vzz are from the principal values whose axes lie nearest to HSE06's. An atom's spin is the net spin, in electrons, of all the space that is nearer to it than to any other atom, so a vacancy's is shared among its neighbours. The parts by angular momentum are those within its PAW sphere, which misses much of a diffuse orbital and can take in some of a neighbour's. Places are in Å from the defect's middle. They and the axes are in the Cartesian frame of the primitive cell below. A small v is a vacancy.", "notes": ["Another state, with Sz = 1/2, was relaxed too, and in HSE06 lies 0.02 eV above this one. That one has opposed spins, and so is a mixture of spin states, whose own energies usually lie further apart."], "structure_in_HSE06": {"in_words": "One C lies 0.58 Å from a 4-fold site of Si, with 3 C at 1.42 to 1.55 Å. One Mg lies on a 4-fold site of Si, with 4 C at 2.13 to 2.24 Å. Those two atoms are 3.08 Å apart.", "atoms_as_element_x_y_z_spin": ["C 0.94 0.55 -1.09 -0.02", "Mg -0.94 -0.55 1.09 0.10", "C 0.79 0.46 0.32 0.07", "C 1.89 -0.47 -1.78 0.01", "C 0.54 1.87 -1.78 0.01", "C -2.81 0.37 0.61 0.44", "C -1.09 -2.62 0.61 0.44", "C -1.09 -0.63 3.32 0.42", "C -1.29 -0.75 -1.90 0.73"]}, "spin_on_all_atoms_by_element": {"HSE06": {"C": 2.79, "Mg": 0.1, "Si": 0.11}, "DD-PBE0": {"C": 2.77, "Mg": 0.09, "Si": 0.14}, "r²SCAN": {"C": 2.82, "Mg": 0.09, "Si": 0.09}, "PBEsol": {"C": 2.7, "Mg": 0.08, "Si": 0.22}, "PBEsol on the mesh": {"C": 2.68, "Mg": 0.09, "Si": 0.23}}, "isotopes": {"²⁵Mg": {"I": "5/2", "γ/2π_MHz/T": -2.608, "Q_barn": 0.199, "natural_abundance_percent": 10.0, "tests_on_radicals": {"with s-like spin": {"all_electron_a_in_HSE06_MHz": -177, "VASP's_error_percent": {"HSE06": 0, "r²SCAN": -6, "PBEsol": 0}}, "VASP's_error_in_b_in_HSE06_percent": 1}}, "¹³C": {"I": "1/2", "γ/2π_MHz/T": 10.708, "natural_abundance_percent": 1.07, "tests_on_radicals": {"with s-like spin": {"all_electron_a_in_HSE06_MHz": 288, "VASP's_error_percent": {"HSE06": 1, "r²SCAN": 9, "PBEsol": 5}}, "with pure p spin": {"all_electron_a_in_HSE06_MHz": 83.2, "VASP's_error_percent": {"HSE06": 5, "r²SCAN": 40, "PBEsol": 19}}, "VASP's_error_in_b_in_HSE06_percent": 3}}, "²⁹Si": {"I": "1/2", "γ/2π_MHz/T": -8.465, "natural_abundance_percent": 4.6832, "tests_on_radicals": {"with s-like spin": {"all_electron_a_in_HSE06_MHz": -416, "VASP's_error_percent": {"HSE06": 1, "r²SCAN": -5, "PBEsol": 2}}, "with pure p spin": {"all_electron_a_in_HSE06_MHz": -145, "VASP's_error_percent": {"HSE06": 3, "r²SCAN": -15, "PBEsol": 8}}, "VASP's_error_in_b_in_HSE06_percent": -1}}}, "about_the_shells": "No symmetry was imposed on the runs. The approximate point group has those of the crystal's operations that keep the nearby atoms within 0.07 Å (0.2 Å in a flexible network, if its bonds match), and the main spins and their couplings within 15%, in HSE06 or on a mesh if one was run. Spins and tensors are averaged over it, since the supercell and its k-point often have less symmetry than the defect. Where they split like nuclei by more than that, the group found is too low. A shell is the nuclei of one element that lie about as far from the defect's middle and whose principal values match within about 5% of the largest, by symmetry or by chance. Its values are their mean, and its place, neighbours and axis are those of one of them. Only the defect's own atoms, those with the most spin and the most strongly coupled are given, and none that lies nearly as close to the defect's image in the next cell. The values are for one frozen structure, whose spin can be gathered on fewer atoms than ESR finds. A real centre that hops or tunnels between like distortions shows their average, and one on another of the host's sites may differ.", "approximate_point_group": "Cs", "shells": [{"nucleus": "²⁵Mg", "count": 1, "role": "the defect's own", "place_Å": "-0.94 -0.55 1.09", "from_the_nearest_atom_with_the_most_spin_Å": 3.02, "neighbours": "4 C at 2.13 to 2.24 Å", "spin_on_each_atom": {"HSE06": 0.096, "DD-PBE0": 0.094, "r²SCAN": 0.091, "PBEsol": 0.084, "PBEsol on the mesh": 0.094}, "spin_in_its_sphere_in_HSE06": {"s": -0.01, "p": 0.033, "d": 0.014}, "isotropic_a_MHz": {"HSE06": 8.78, "DD-PBE0": 6.75, "r²SCAN": 4.96, "PBEsol": 2.5, "PBEsol on the mesh": 2.21}, "axial_b_MHz": {"HSE06": 0.92, "DD-PBE0": 0.85, "r²SCAN": 0.79, "PBEsol": 0.66, "PBEsol on the mesh": 0.73}, "principal_values_in_HSE06_MHz": [10.6, 8.11, 7.61], "axis_of_b_in_HSE06": "0.77 0.44 -0.47", "quadrupole_coupling_eQVzz/h_MHz": {"HSE06": 7.55, "DD-PBE0": 7.1, "r²SCAN": 7.0, "PBEsol": 5.47, "PBEsol on the mesh": 6.39}, "η_in_HSE06": 0.94}, {"nucleus": "¹³C", "count": 1, "role": "the defect's own", "place_Å": "0.94 0.55 -1.09", "from_the_nearest_atom_with_the_most_spin_Å": 2.71, "neighbours": "3 C at 1.42 to 1.55 Å", "spin_on_each_atom": {"HSE06": -0.021, "DD-PBE0": -0.014, "r²SCAN": -0.025, "PBEsol": 0.001, "PBEsol on the mesh": 0.001}, "spin_in_its_sphere_in_HSE06": {"p": -0.021}, "isotropic_a_MHz": {"HSE06": 1.97, "DD-PBE0": 2.37, "r²SCAN": 0.92, "PBEsol": 3.2, "PBEsol on the mesh": 3.25}, "core's_part_of_a_in_HSE06_MHz": 1.63, "axial_b_MHz": {"HSE06": -0.99, "DD-PBE0": -0.79, "r²SCAN": -1.19, "PBEsol": -0.3, "PBEsol on the mesh": -0.29}, "principal_values_in_HSE06_MHz": [3.2, 2.73, -0.02], "axis_of_b_in_HSE06": "0.83 0.48 0.27"}, {"nucleus": "¹³C", "count": 1, "role": "the one with the most spin in HSE06", "place_Å": "-1.29 -0.75 -1.90", "neighbours": "3 Si at 1.85 to 1.87 Å", "spin_on_each_atom": {"HSE06": 0.729, "DD-PBE0": 0.708, "r²SCAN": 0.726, "PBEsol": 0.642, "PBEsol on the mesh": 0.651}, "spin_in_its_sphere_in_HSE06": {"s": 0.028, "p": 0.368}, "isotropic_a_MHz": {"HSE06": 36.4, "DD-PBE0": 33.5, "r²SCAN": 54.1, "PBEsol": 28.5, "PBEsol on the mesh": 30.1}, "core's_part_of_a_in_HSE06_MHz": -24.9, "axial_b_MHz": {"HSE06": 19.9, "DD-PBE0": 19.4, "r²SCAN": 20.2, "PBEsol": 17.1, "PBEsol on the mesh": 17.1}, "principal_values_in_HSE06_MHz": [76.1, 17.8, 15.2], "axis_of_b_in_HSE06": "0.82 0.47 0.32"}, {"nucleus": "¹³C", "count": 1, "place_Å": "-1.09 -0.63 3.32", "from_the_nearest_atom_with_the_most_spin_Å": 5.23, "neighbours": "3 Si at 1.86 Å and 1 Mg at 2.24 Å", "spin_on_each_atom": {"HSE06": 0.418, "DD-PBE0": 0.388, "r²SCAN": 0.373, "PBEsol": 0.295, "PBEsol on the mesh": 0.328}, "spin_in_its_sphere_in_HSE06": {"s": 0.015, "p": 0.222}, "isotropic_a_MHz": {"HSE06": 17.5, "DD-PBE0": 14.7, "r²SCAN": 22.3, "PBEsol": 9.8, "PBEsol on the mesh": 13.0}, "core's_part_of_a_in_HSE06_MHz": -15.0, "axial_b_MHz": {"HSE06": 12.8, "DD-PBE0": 11.9, "r²SCAN": 11.7, "PBEsol": 8.63, "PBEsol on the mesh": 9.63}, "principal_values_in_HSE06_MHz": [43.1, 5.02, 4.26], "axis_of_b_in_HSE06": "0.09 0.05 0.99"}, {"nucleus": "¹³C", "count": 2, "place_Å": "-2.81 0.37 0.61", "from_the_nearest_atom_with_the_most_spin_Å": 3.15, "neighbours": "3 Si at 1.85 to 1.86 Å and 1 Mg at 2.13 Å", "spin_on_each_atom": {"HSE06": 0.439, "DD-PBE0": 0.408, "r²SCAN": 0.403, "PBEsol": 0.331, "PBEsol on the mesh": 0.348}, "spin_in_its_sphere_in_HSE06": {"s": 0.014, "p": 0.239}, "isotropic_a_MHz": {"HSE06": 14.1, "DD-PBE0": 11.8, "r²SCAN": 20.9, "PBEsol": 8.55, "PBEsol on the mesh": 8.89}, "core's_part_of_a_in_HSE06_MHz": -16.4, "axial_b_MHz": {"HSE06": 13.7, "DD-PBE0": 12.7, "r²SCAN": 12.7, "PBEsol": 9.78, "PBEsol on the mesh": 10.5}, "principal_values_in_HSE06_MHz": [41.5, 1.14, -0.18], "axis_of_b_in_HSE06": "0.76 -0.55 0.34"}, {"nucleus": "²⁹Si", "count": 2, "place_Å": "-2.69 0.28 -1.24", "from_the_nearest_atom_with_the_most_spin_Å": 1.85, "neighbours": "4 C at 1.85 to 1.88 Å", "spin_on_each_atom": {"HSE06": 0.019, "DD-PBE0": 0.022, "r²SCAN": 0.014, "PBEsol": 0.027, "PBEsol on the mesh": 0.027}, "spin_in_its_sphere_in_HSE06": {"s": -0.006, "p": -0.01, "d": 0.021}, "isotropic_a_MHz": {"HSE06": 17.3, "DD-PBE0": 15.5, "r²SCAN": 17.0, "PBEsol": 11.7, "PBEsol on the mesh": 11.5}, "axial_b_MHz": {"HSE06": -0.7, "DD-PBE0": -0.65, "r²SCAN": -0.62, "PBEsol": -0.5, "PBEsol on the mesh": -0.49}, "principal_values_in_HSE06_MHz": [18.4, 17.5, 15.9], "axis_of_b_in_HSE06": "-0.22 0.11 0.97"}, {"nucleus": "²⁹Si", "count": 2, "place_Å": "0.48 -3.31 1.32", "from_the_nearest_atom_with_the_most_spin_Å": 4.48, "neighbours": "4 C at 1.85 to 1.89 Å", "spin_on_each_atom": {"HSE06": 0.004, "DD-PBE0": 0.006, "r²SCAN": 0.003, "PBEsol": 0.01, "PBEsol on the mesh": 0.011}, "spin_in_its_sphere_in_HSE06": {"s": -0.003, "p": -0.002, "d": 0.009}, "isotropic_a_MHz": {"HSE06": 10.1, "DD-PBE0": 8.86, "r²SCAN": 9.02, "PBEsol": 6.11, "PBEsol on the mesh": 4.76}, "axial_b_MHz": {"HSE06": -0.64, "DD-PBE0": -0.67, "r²SCAN": -0.66, "PBEsol": -0.65, "PBEsol on the mesh": -0.46}, "principal_values_in_HSE06_MHz": [11.0, 10.5, 8.8], "axis_of_b_in_HSE06": "-0.62 0.78 -0.13"}, {"nucleus": "²⁹Si", "count": 1, "place_Å": "-1.11 -0.63 -3.76", "from_the_nearest_atom_with_the_most_spin_Å": 1.87, "neighbours": "4 C at 1.87 to 1.88 Å", "spin_on_each_atom": {"HSE06": 0.007, "DD-PBE0": 0.008, "r²SCAN": 0.004, "PBEsol": 0.011, "PBEsol on the mesh": 0.012}, "spin_in_its_sphere_in_HSE06": {"s": -0.004, "p": -0.009, "d": 0.01}, "isotropic_a_MHz": {"HSE06": 10.4, "DD-PBE0": 9.47, "r²SCAN": 10.5, "PBEsol": 7.8, "PBEsol on the mesh": 7.82}, "axial_b_MHz": {"HSE06": 0.24, "DD-PBE0": 0.2, "r²SCAN": 0.21, "PBEsol": 0.09, "PBEsol on the mesh": 0.09}, "principal_values_in_HSE06_MHz": [10.9, 10.2, 10.2], "axis_of_b_in_HSE06": "0.72 0.42 0.55"}], "zero_field_splitting": {"about": "It's for H = D(Sz² − S(S+1)/3) + E(Sx² − Sy²), and has only the electrons' magnetic dipole interaction, in one spin-polarised determinant. That leaves out spin–orbit coupling, which matters beside heavier atoms, or where two spins share one atom or a diatomic. It isn't corrected for spin contamination, which can change it by tens of per cent. A D or an E under about 150 MHz can be wholly the supercell's, and where E is near D/3, D's sign means little. Unless symmetry makes it zero, a small E beside a large D is rough, and is given only as a bound. It missed its check against 8 measured centres in diamond, SiC and h-BN: HSE06's median error in D's size was 42%, with 6 too large, and PBEsol's was 23%.", "D_MHz": {"HSE06": 551, "DD-PBE0": 531, "r²SCAN": 572, "PBEsol": 479}, "size_of_E_MHz": {"HSE06": 64, "DD-PBE0": 54, "r²SCAN": 81, "PBEsol": 42}, "axis_in_HSE06": "0.73 0.42 -0.54"}, "agreement_between_methods": {"about": "Each is against HSE06. The overlap is 1 − Σ|s − s′|/Σ(|s| + |s′|) over all atoms, and is 1 where their spins are the same. The counts and the mean are over the shells above that have a principal value of 5 MHz or more in HSE06, and the mean is of the changes' sizes, in the principal value whose axis lies nearest to that of HSE06's largest.", "DD-PBE0": {"overlap_of_the_atoms'_spins": 0.96, "shells_with_the_same_sign_of_a": "7 of 7", "same_strongest_shell": true, "mean_change_in_the_largest_principal_value_percent": 11}, "r²SCAN": {"overlap_of_the_atoms'_spins": 0.95, "shells_with_the_same_sign_of_a": "7 of 7", "same_strongest_shell": true, "mean_change_in_the_largest_principal_value_percent": 13}, "PBEsol": {"overlap_of_the_atoms'_spins": 0.85, "shells_with_the_same_sign_of_a": "7 of 7", "same_strongest_shell": true, "mean_change_in_the_largest_principal_value_percent": 35}}, "host_crystal": {"space_group": "P6_3mc", "primitive_cell_Å": ["3.0779 0.0000 0.0000", "-1.5390 2.6655 0.0000", "0.0000 0.0000 10.0772"], "supercell_matrix": [[0, 4, 0], [2, -1, -1], [-5, -2, 0]], "nearest_image_Å": 12.3}, "run_times": ["a rough start in PBEsol or PBEsol+U, an HSE06 relaxation, and the couplings in HSE06 and then in the three other methods, and in PBEsol on a mesh, in VASP (160 atoms): 4,123 s on 16 vCPUs (AMD EPYC).", "a rough start in PBEsol or PBEsol+U and an HSE06 relaxation of the other state, in VASP (160 atoms): 13,389 s on 16 vCPUs (Intel Xeon)."]}